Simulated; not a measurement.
{"formula": "Sc3Pd2Zn3", "space_group": "P-62m", "property": "electric field gradients and quadrupole couplings", "method": {"name": "r²SCAN", "program": "our DFT code", "known_error": "In our tests on 74 crystals, 83 quadrupole couplings of various elements lay typically 10% from the measured ones, and within 25% four times in five, though small ones can be far off."}, "notes": ["The gradients are for atoms at rest. Vzz is the tensor's principal value of largest size. A coupling is the size of eQVzz/h, for the isotope's tabulated quadrupole moment Q (Stone, IAEA, INDC(NDS)-0833, 2021).", "The gradient at Pd is what is left of large parts that cancel. In our repeats of gradients over 0.3 × 10²¹ V/m² that passed our other checks, our DFT code's and VASP's sizes differed by over a quarter at 3 of 36 sites of Pd and 12 of 55 of Pt."], "caution": "Some of these results are doubtful; see the notes after them.", "values": {"sites": {"Sc": {"Vzz_1e21_V_per_m2": 3.11, "asymmetry": 0.05, "Vzz_axis": "at right angles to c", "isotope": "45Sc", "quadrupole_coupling_size_MHz": 16.6, "highest_NQR_line_MHz": 3.55}, "Pd": {"Vzz_1e21_V_per_m2": 12.3, "asymmetry": 0.0, "isotope": "105Pd", "quadrupole_coupling_size_MHz": 196, "highest_NQR_line_MHz": 58.7}, "Zn": {"Vzz_1e21_V_per_m2": 5.33, "asymmetry": 0.76, "isotope": "67Zn", "quadrupole_coupling_size_MHz": 15.7, "highest_NQR_line_MHz": 4.32}}}, "structure": {"cell": {"a": 6.945, "c": 3.443}, "sites": [["Sc", "3f", 0.4065, 0, 0], ["Pd", "2d", "1/3", "2/3", 0.5], ["Zn", "3g", 0.7738, 0, 0.5]], "relaxed_in": "r²SCAN", "starting_structure": "a calculated one from the Alexandria database"}, "ground_state": {"method": "r²SCAN", "program": "our DFT code", "energy_above_hull_meV_per_atom": 64, "magnetic_order": "none"}, "notes_on_the_results": {"notes": ["Among the atoms of Sc, Vzz lies along 3 different directions.", "At Pd and Zn, a coarser mesh of k-points may change the gradient by up to a quarter, or by 0.04 × 10²¹ V/m² where it is small."]}, "run_times": {"this_property": ["Our DFT code, r²SCAN single point with electric field gradients (8 atoms, 3,456 k-points): 19 s on 16 vCPUs (AMD EPYC).", "Our DFT code, r²SCAN single point with electric field gradients (8 atoms, 1,539 k-points): 27 s on 4 vCPUs (AMD EPYC).", "Together these used 6.9 vCPU-minutes."]}}